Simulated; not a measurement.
{"formula": "K8O4Br", "space_group": "C2/m", "property": "magnetic ground state among collinear orders", "method": {"name": "r²SCAN+rVV10", "program": "dft", "known_error": "On oxides and halides that come out as metals without a U in our tests, it told rightly whether a magnet has a net moment or is an antiferromagnet in 25 of 44, and gave moments to 32 of 38 that have no magnetic order. Its competing phases and elements may have used any of our builds. Put on one zero, their energies agreed within 0.13 meV per atom in nine of ten, but about one magnetic run in fifty ended in another state."}, "notes": ["The moments are spins alone, and a site's is that within a sphere whose radius is about 0.4 of its atom's shortest bond.", "A label such as O1 counts that element's sites, in the structure's order.", "Without a U, r²SCAN+rVV10 can turn an insulating oxide or halide with moments into a metal.", "r²SCAN+rVV10 can give a metal moments that are too large, or that the real one lacks, and can choose the wrong order."], "caution": "Some of these results are doubtful; see the notes after them.", "values": {"magnetic_order": "ferromagnetic", "kind_of_order_is_decided_in_this_method": false, "net_moment_μB_per_formula_unit": 1.0, "magnetisation_T": 0.028, "site_moments_μB": {"O1": 0.25, "O2": 0.27}, "spin_polarisation_at_fermi_level_percent": -100, "whole_band_gap_of_the_insulating_spin_eV": 1.42, "list_of_orders": [{"order": "parallel spins", "energy_meV_per_magnetic_atom": 0}, {"order": "spins opposed in none of the O1–O1 pairs at 3.88 Å, none of the O1–O2 pairs at 4.00 Å and all of the O2–O2 pairs at 6.99 Å", "energy_meV_per_magnetic_atom": 0.0}, {"order": "spins opposed in all of the O1–O1 pairs at 3.88 Å, none of the O1–O2 pairs at 4.00 Å and all of the O2–O2 pairs at 6.99 Å", "energy_meV_per_magnetic_atom": 2.2}]}, "structure": {"cell": {"a": 13.73, "b": 7.935, "c": 10.036, "beta": 130.73}, "sites": [["K", "4i", 0.0224, 0, 0.8551], ["K", "4i", 0.4982, 0, 0.8244], ["K", "8j", 0.2496, 0.2321, 0.8305], ["O", "4g", 0, 0.2558, 0], ["O", "4i", 0.2698, 0, 0.0405], ["Br", "2c", 0, 0, 0.5]], "relaxed_in": "r²SCAN+rVV10", "starting_structure": "a calculated one from the Alexandria database"}, "ground_state": {"method": "r²SCAN+rVV10", "program": "dft", "energy_above_hull_meV_per_atom": 110}, "notes_on_the_results": {"notes": ["By their coarse meshes of k-points, the list's energies can be several meV off.", "The polarisation is averaged over about 0.1 eV, and is negative since it favours the minority spin.", "The magnetic order is undecided, since the lowest states are too close to rank with confidence. One of them has opposed spins and no net moment, and the values are for another.", "This is the lowest state found from 23 collinear starts. The list's distances and energies, per O, are from rougher runs with fewer k-points, on the structure relaxed from parallel spins. With the full k-points, and relaxed only where that promised a gain, the best other state lies within 0.1 meV per O of it. The list leaves out further states, from +2.2 up.", "The ground state's Fermi level lies less than 0.1 eV below a gap of about 0.9 eV, with 1 hole between them for every 13 atoms. It is a half-metal, with its gap in the majority spin."]}}